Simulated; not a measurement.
{"formula": "La2FeN3", "space_group": "Immm", "property": "magnetic ordering temperature, exchange couplings and magnons", "method": {"name": "r²SCAN linear response, with a classical Monte Carlo", "program": "The DFT code and UppASD 6.0.2"}, "notes": ["The spins are turned slightly, with all the electrons free to relax, and the energy is mapped on E = −Σ J e·e over pairs of unit vectors, so a positive J favours parallel spins.", "The Curie–Weiss temperature is much rougher than an ordering temperature, and can have the wrong sign where couplings compete.", "A coupling's neighbours are the number of such pairs that an atom of its first site has, on average.", "With the same couplings, quantum spins S would have mean-field and Curie–Weiss temperatures (S + 1)/S times as large as these classical ones.", "The remaining notes are on the crystal's structure and ground state.", "r²SCAN can choose the wrong magnetic order, or give one to a crystal that really has none."], "caution": "Some of these results are doubtful; see the notes after them.", "values": {"neel_temperature_K": 168, "mean_field_temperature_K": 526, "curie_weiss_temperature_K": -422, "model_keeps_the_order": true, "magnon_bandwidth_meV": 101, "fastest_magnon_speed_km_per_s": 55, "mean_spins_with_what_they_induce_μB": {"Fe": 2.83}, "chief_couplings": [{"pair": "Fe–Fe", "distance_Å": 3.7, "neighbours": 2, "spins": "opposed", "J_meV": -5.8}, {"pair": "Fe–Fe", "distance_Å": 3.81, "neighbours": 2, "spins": "opposed", "J_meV": -55.9}, {"pair": "Fe–Fe", "distance_Å": 5.31, "neighbours": 4, "spins": "parallel", "J_meV": 1.8}, {"pair": "Fe–Fe", "distance_Å": 6.89, "neighbours": 8, "spins": "half opposed", "J_meV": 0.5}, {"pair": "Fe–Fe", "distance_Å": 7.62, "neighbours": 2, "spins": "parallel", "J_meV": 2.4}]}, "structure": {"cell": {"a": 3.696, "b": 3.811, "c": 12.719}, "sites": [["La", "4i", 0, 0, 0.3531], ["Fe", "2a", 0, 0, 0], ["N", "2d", 0.5, 0, 0.5], ["N", "4i", 0, 0, 0.1555]], "relaxed_in": "r²SCAN", "starting_structure": "a calculated one, made by putting other elements into a structure from the Materials Project or the Crystallography Open Database and relaxing it with the learned potential PET-OMat"}, "ground_state": {"method": "r²SCAN", "program": "dft", "energy_above_hull_meV_per_atom": 0, "magnetic_order": "antiferromagnetic"}, "notes_on_the_results": {"notes": ["In this calculation it is an insulator.", "All of one atom's couplings add up to: Fe +136 meV. In such a sum each counts as positive where it favours this order. The model fades them out between 7 and 14 Å, and each sum is of the faded ones, though the chief couplings are given whole. In the model, parallel spins lie 123 meV per spin above this order, with the structure held.", "This order isn't quite stable in the model, but cooling it in UppASD finds nothing that is lower by a thousandth of its energy.", "In one direction its order has next to no stiffness, since its layers or chains are hardly coupled or since couplings cancel, and a lone layer or chain of such spins never quite orders. So the Monte Carlo's figure is only an estimate: the temperature at which the order spreads across the finite sample that was simulated, or across one of its layers. Whether and where the real crystal orders would depend on its anisotropy and on quantum fluctuations, which are left out.", "The magnons are from linear spin-wave theory without anisotropy. The long waves' speed in the slowest direction couldn't be settled.", "The response is on a k-mesh of 192 points, with a smearing of 0.05 eV.", "For Cr, Mn, Fe and Ni, r²SCAN's couplings are usually too strong (judging by Alaei et al., arXiv:2504.15764). Classical spins order too low, which partly hides that in the temperature.", "The remaining notes are on the crystal's structure and ground state.", "Without a U, the gap in r²SCAN of a compound with moments on an open d shell can be several times too narrow."]}, "run_times": {"this_property": ["r²SCAN single point (12 atoms, 90 k-points, spin-polarised, light settings): 11 s on 4 vCPUs (AMD EPYC).", "r²SCAN single point with exchange couplings (12 atoms, 192 k-points, spin-polarised): 5.6 min on 16 vCPUs (Intel Xeon).", "UppASD, classical Heisenberg Monte Carlo temperature scan with the model's ground state and spin waves (2 spins and 126 couplings per cell, supercells of some thousands of spins): 2.3 min on 2 vCPUs (AMD EPYC).", "Together these used 95 vCPU-minutes."]}}